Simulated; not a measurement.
{"property": "capture of carriers at a defect's level", "host": "monoclinic HfO₂", "formula": "HfO2", "space_group": "P2_1/c", "defect": "C on a site of O next to C on a site of O", "symbol": "C_O–C_O", "level": "(+1/0)", "lies_on": "site 2 of O's 2 kinds (3 Hf at a mean 2.08 Å in the crystal) and site 2 of O's 2 kinds (3 Hf at a mean 2.08 Å in the crystal)", "method": "Every value is calculated by DFT, and not measured, in our plane-wave PAW DFT code. Each is under its method's name: the screened hybrid HSE06; DD-r²SCAN, which is r²SCAN with a share of 1/ε∞ = 0.22 of unscreened exact exchange; the middle-range hybrid HISS; or plain r²SCAN, whose gap is too narrow. The cell has 144 sites, on r²SCAN's lattice, with one mean-value k-point and smooth cutoffs centred on 510 eV (HSE06 and HISS) and 540 eV (DD-r²SCAN and r²SCAN). Each charge's start came from a search of many sites, shapes and spins in r²SCAN and HSE06, on an earlier build. HSE06 relaxed those starts. To find two states that a downhill path joins, one charge's structure is then given the other charge and relaxed. Each method relaxed both states at those spins, and followed each along the line through the minima, with closed shells kept unpolarised. Lower electronic states were searched for at both minima's structures, and not at the other points. The points take a looser SCF tolerance than the default, which moved a test's energy by under 0.2 meV. Where the carrier leaves its orbital on the defect, the difference of the two curves is extended as a straight line. Levels have Kumagai and Oba's correction (Phys. Rev. B 89, 195205), and count from that method's own band edges. The ions beyond the cell are added, as a second vibration that a point charge displaces, to the relaxation energies, Huang–Rhys factors, light, barriers and cross-sections. Cross-sections follow Alkauskas, Yan and Van de Walle (Phys. Rev. B 90, 075202), on each method's anharmonic curves. All take HSE06's electron–phonon coupling with the bands within 26 meV of the edge, uncorrected for the cell's charge, and a point charge's Sommerfeld factor at HSE06's harmonic mean mass. That analysis is by our own code. There is no spin–orbit coupling, dispersion term, vibrational entropy or narrowing of the gap by vibrations.", "lab_check": {"result": "This kind missed most of the marks that were set before it was compared with measurements. Only its levels passed. The figures are HSE06's, mostly for Si, Ge and GaN, and no gate oxide or silicon nitride was checked.", "levels": "Passed in HSE06 and DD-r²SCAN, and missed in the other two. 55 of 57 were found, and missed by 0.13 eV on average (10% of the gap), and by up to 0.67. DD-r²SCAN's missed by 0.13, HISS's by 0.18 and r²SCAN's by 0.28. Differences within a host missed by 0.14 eV, which is 90% of their mean size, though those over 0.2 eV had the right sign in 93% of pairs. The only three in oxides (Ga₂O₃ and ZnO) were all about 0.4 eV too shallow (34 to 71% of their depth). HSE06's gaps of GaN and AlN are 8% too narrow, and the other hybrids' 5 to 16% too wide. Oxides' gaps may be further off.", "relaxation_energies": "Missed. 20 were too large by 0.17 eV on average (53% of the measured mean), as an offset and not a factor, and the other hybrids' were larger still. In GaN about 0.07 eV of that comes from how the measured ones are defined. Changes within a host were good to 28%, and those over 0.1 eV had the right sign in 96% of pairs. Ten phonon energies were 37% too low, largely as they leave out the ions beyond the cell.", "light": "Missed. All 16 energies were too low, by 0.45 eV on average (17%; DD-r²SCAN's missed by 12% and HISS's by 11%) and by up to 1.3 in ZnO, though changes over 0.2 eV within a host all had the right sign. Ten widths in GaN were within 11% on average, but their order was unreliable.", "cross_sections": "Missed badly. 30 of 44 got a value. The 16 that release under three times their relaxation energy were off by a median factor of 10, and by up to 10⁵. The other 14 were off by a median factor of about 6,000, and by up to 10¹⁰ or more, nearly all too low, as were all 7 at attractive centres.", "barriers": "Missed. The cross-sections' own had a value for only 11, which missed by 0.02 eV on average, or as much as their size. Of the 16 classical barriers on the curves, 8 were under 0.1 eV, and the rest were 0.12 to 2.3 eV. So a high barrier or a small cross-section here doesn't show that the real capture is slow."}, "known_error": "A random sample, of 69 levels of 25 defects, was repeated in HSE06 in a cell about twice as large, at one k-point. In gaps over 2 eV the levels moved by 0.3% of the gap on average, the relaxation energies by 1.5% of their mean and the barriers by 5% of theirs. In narrower gaps those were 1.3%, 7% and 27%, the last mostly in a few cases. Cross-sections typically moved under twofold, but at worst by over 10⁵ (in Ge). By the later, fuller set of those repeats, about one in nine distances between the minima, and one in seven Huang–Rhys factors, moved by 10% or more. Searching 26 crossings in all coordinates changed their barriers by about 20% of their mean, and lowered 5 by over 0.1 eV. In a small cell, VASP's HSE06 repeated 172 sums of the two relaxation energies to 0.3% of their mean in the wider gaps, and to 0.5% in the narrower. In one more it ended in another electronic state, and was 55% higher. A barrier that rests on an extended curve is rough. Searching 61 defects again, with three times the random moves, found a lower state at 7 of their 183 stable charges (4%).", "definitions": "Q is the mass-weighted distance along the straight line from the higher charge's minimum (x = 0) to the lower's (x = 1). A charge's relaxation energy is its energy at the other's structure above its own minimum. Its phonon energy is from the cell's curvature along Q about that minimum, and its Huang–Rhys factor counts the phonons in its relaxation. A barrier on the curves is the least classical energy at which the two states meet, with the carrier at its band's edge. Tunnelling or a crossing off the line can make a real activation energy far lower, and a repulsive centre's field adds to it. Marcus's is (released − λ)²/4λ, for the mean relaxation energy λ, where the two are within twofold. A capture is inverted if it releases more than the final charge's relaxation energy. Light's energies are vertical ones, between the level and that band's edge. They're given where they lie in the gap and both charges keep the carrier on the defect, and don't show that it glows. A width is at half height, for a Gaussian. It takes one vibration along the line for all those in the cell, and so is narrower than they would give wherever soft and stiff ones both take part. A cross-section is for direct capture by many phonons alone, into one final structure, and is the coefficient over √(3kT/m), with the density-of-states mass. It leaves out capture through excited or hydrogen-like states, other vibrations, Auger capture and light, so a real one can be far larger. The carrier is taken to be in its band, though many oxides trap holes by themselves. A host's atom between the sites, with an empty site beside it, has sometimes just swung aside by about 1 Å, with its bonds whole. A small v is a vacancy.", "notes_with_values_in_HSE06_unless_they_name_another_method": ["In this host HSE06 traps a hole with no defect, about 0.11 eV from its band's edge. So a defect binds one only by as much as its level is deeper than that.", "Some of these results are doubtful; see the notes after them."], "band_gap_eV": {"HSE06": 5.72, "DD-r²SCAN": 6.58, "HISS": 6.58, "r²SCAN": 4.59}, "level_above_valence_band_eV": {"HSE06": 3.93, "DD-r²SCAN": 4.46, "HISS": 4.63, "r²SCAN": 3.16}, "distance_between_the_minima_u½Å": {"HSE06": 2.41, "DD-r²SCAN": 2.38, "HISS": 2.4, "r²SCAN": 2.3}, "longest_move_of_an_atom_Å": {"HSE06": 0.11, "DD-r²SCAN": 0.11, "HISS": 0.11, "r²SCAN": 0.1}, "part_of_each_relaxation_energy_from_ions_beyond_the_cell_eV": 0.28, "states": [{"charge": 1, "net_spin_μB": 1, "structure_in_HSE06": "One C lies 0.88 Å from a 3-fold site of O, with 1 C at 1.29 Å, 3 Hf at 2.22 to 2.67 Å and 5 O at 2.64 to 2.87 Å. One C lies 0.94 Å from a 3-fold site of O, with 1 C at 1.29 Å, 3 Hf at 2.29 to 2.62 Å and 5 O at 2.63 to 2.92 Å. Those two atoms are 1.29 Å apart.", "relaxation_energy_eV": {"HSE06": 0.86, "DD-r²SCAN": 0.88, "HISS": 0.92, "r²SCAN": 0.8}, "phonon_energy_meV": {"HSE06": 28, "DD-r²SCAN": 29, "HISS": 30, "r²SCAN": 28}, "Huang_Rhys_factor": {"HSE06": 24.0, "DD-r²SCAN": 24.0, "HISS": 25.0, "r²SCAN": 22.0}}, {"charge": 0, "net_spin_μB": 0, "structure_in_HSE06": "One C lies 0.77 Å from a 3-fold site of O, with 1 C at 1.35 Å, 3 Hf at 2.15 to 2.53 Å and 3 O at 2.65 to 2.72 Å. One C lies between the sites, with 1 C at 1.35 Å, 4 Hf at 2.28 to 2.90 Å and 5 O at 2.62 to 2.86 Å. A 3-fold site of O is empty, 2.19 Å from the C and 1.02 Å from the C. Those two atoms are 1.35 Å apart.", "relaxation_energy_eV": {"HSE06": 0.82, "DD-r²SCAN": 0.84, "HISS": 0.88, "r²SCAN": 0.76}, "phonon_energy_meV": {"HSE06": 29, "DD-r²SCAN": 29, "HISS": 30, "r²SCAN": 28}, "Huang_Rhys_factor": {"HSE06": 22.0, "DD-r²SCAN": 22.0, "HISS": 23.0, "r²SCAN": 20.0}}], "electron_capture": {"reaction": "C_O–C_O(+1) + e⁻ → C_O–C_O(0)", "centre": "attractive", "energy_released_eV": {"HSE06": 1.79, "DD-r²SCAN": 2.12, "HISS": 1.95, "r²SCAN": 1.43}, "Marcus's_barrier_eV": {"HSE06": 0.27, "DD-r²SCAN": 0.46, "HISS": 0.31, "r²SCAN": 0.14}, "emitted_light_eV": {"HSE06": 0.97, "DD-r²SCAN": 1.28, "HISS": 1.07, "r²SCAN": 0.67}, "its_width_at_0_K_eV": {"HSE06": 0.46, "DD-r²SCAN": 0.46, "HISS": 0.47, "r²SCAN": 0.44}, "absorbed_light_that_frees_the_carrier_eV": {"HSE06": 2.65, "DD-r²SCAN": 3.0, "HISS": 2.87, "r²SCAN": 2.23}, "doubts_on_the_cross_section": "An attractive centre often captures much faster through its hydrogen-like states.", "direct_multiphonon_cross_section_at_300_K_cm²": {"HSE06": 3.6e-17, "DD-r²SCAN": 4.8e-19, "HISS": 1.2e-17, "r²SCAN": 8e-16}, "its_range_among_the_hybrids_in_decades": 1.9, "in_HSE06": {"coupling_eV_per_u½Å": 0.014, "coupling_taken_at": "C_O–C_O(0)", "Sommerfeld_factor_at_300_K": 10.0, "coefficient_at_300_K_cm³_per_s": 3.4e-10, "cross_section_cm²": {"150 K": 2.1e-17, "450 K": 8.1e-17}, "its_activation_energy_near_300_K_eV": 0.04}}, "hole_capture": {"reaction": "C_O–C_O(0) + h⁺ → C_O–C_O(+1)", "centre": "neutral", "energy_released_eV": {"HSE06": 3.93, "DD-r²SCAN": 4.46, "HISS": 4.63, "r²SCAN": 3.16}, "barrier_on_the_curves_eV": {"HSE06": "over 2.5", "DD-r²SCAN": "over 2.5", "HISS": "over 2.5"}, "Marcus's_barrier_eV": {"HSE06": "over 2.5", "DD-r²SCAN": "over 2.5", "HISS": "over 2.5", "r²SCAN": 1.82}, "emitted_light_eV": {"HSE06": 3.07, "DD-r²SCAN": 3.58, "HISS": 3.71, "r²SCAN": 2.36}, "its_width_at_0_K_eV": {"HSE06": 0.47, "DD-r²SCAN": 0.48, "HISS": 0.49, "r²SCAN": 0.46}, "absorbed_light_that_frees_the_carrier_eV": {"HSE06": 4.75, "DD-r²SCAN": 5.3, "HISS": 5.5, "r²SCAN": 3.91}, "doubts_on_the_cross_section": "In HSE06 the capture releases over three times its relaxation energy, where one vibration gives far too little, and other routes usually take over.", "direct_multiphonon_cross_section_at_300_K_cm²": {"HSE06": "under 1e-24", "DD-r²SCAN": "under 1e-24", "HISS": "under 1e-24", "r²SCAN": "under 1e-24"}, "in_HSE06": {"coupling_eV_per_u½Å": 0.01, "coupling_taken_at": "C_O–C_O(+1)", "Sommerfeld_factor_at_300_K": 1.0}}, "agreement_between_methods": {"the_level_lies": {"in the gap's upper half": "HSE06, DD-r²SCAN, HISS and r²SCAN"}, "the_lower_barrier_on_the_curves_is": {"the electron's": "HSE06, DD-r²SCAN, HISS and r²SCAN"}, "the_electron's_capture_is": {"inverted": "HSE06, DD-r²SCAN, HISS and r²SCAN"}, "the_hole's_capture_is": {"inverted": "HSE06, DD-r²SCAN, HISS and r²SCAN"}, "range_of_λ_among_the_hybrids_as_percent_of_its_mean": 7}, "atoms_in_HSE06": {"orbital_that_takes_the_carrier": "By Löwdin's projections at x = 0.5 and one k-point, which can make like atoms differ, it has 20% on C1 (mostly p), 20% on C2 (mostly p), 19% on Hf1 (mostly d), 10% on Hf3 (mostly d) and 7% on Hf2 (mostly d), and 2% on the half of the atoms that is furthest from the defect.", "bonds_and_near_distances_that_change_most_Å_from_+1_to_0": ["Hf5–C1 2.666 → 2.532", "Hf7–C2 3.230 → 3.101", "O7–Hf3 2.179 → 2.275", "Hf6–C2 2.980 → 2.901", "Hf3–C2 2.356 → 2.282", "Hf1–C1 2.217 → 2.148"], "columns": "atom | place at x = 0, in Å from the defect's middle | move to x = 1, in Å | moments at x = 0 and 1, in μB | Bader charges likewise", "nearest_atoms": ["C1 | -0.16 0.60 -0.17 | -0.05 0.09 -0.01 | 0.21 0.00 | -0.84 -1.01", "C2 | 0.16 -0.60 0.17 | 0.07 0.07 -0.03 | 0.21 0.00 | -0.91 -1.11", "Hf1 | -2.07 -0.23 0.59 | 0.07 -0.01 -0.03 | 0.21 0.00 | 2.57 2.50", "Hf2 | 1.22 2.46 0.11 | -0.02 0.00 -0.02 | 0.07 0.00 | 2.69 2.66", "Hf3 | 1.14 -2.74 0.05 | -0.04 0.10 0.01 | 0.07 0.00 | 2.71 2.64", "Hf4 | 0.67 -0.50 2.74 | -0.01 0.00 -0.01 | 0.02 0.00 | 2.74 2.73", "O1 | 0.42 -2.21 -1.89 | -0.02 0.02 0.01 | 0.00 0.00 | -1.35 -1.34", "O2 | -0.17 0.52 -2.81 | 0.01 0.00 -0.02 | 0.00 0.00 | -1.35 -1.35", "O3 | 2.30 0.90 -1.11 | 0.01 0.00 -0.01 | 0.01 0.00 | -1.40 -1.40", "Hf5 | -1.37 2.00 -2.10 | 0.02 -0.03 0.05 | 0.01 0.00 | 2.75 2.74", "O4 | 1.83 1.02 1.58 | -0.01 0.02 0.01 | 0.00 0.00 | -1.40 -1.40", "O6 | -1.11 0.45 2.43 | -0.01 -0.02 0.04 | 0.01 0.00 | -1.38 -1.38", "Hf6 | 1.53 -0.58 -2.47 | 0.00 0.00 0.02 | 0.01 0.00 | 2.78 2.77", "Hf7 | 3.33 -0.15 0.54 | -0.05 -0.01 -0.01 | 0.02 0.00 | 2.77 2.76", "O7 | 2.18 -4.28 -1.08 | 0.00 0.00 0.00 | 0.00 0.00 | -1.40 -1.40"]}, "curves_in_HSE06": {"columns": "x | Q in u½Å | the cell's energy in eV above its own minimum, of C_O–C_O(+1) | of C_O–C_O(0). Brackets mark a point that the curve leaves out, as one charge's electrons are changing their state there or before it, and a dash one that wasn't obtained.", "points": ["-2.24 | -5.39 | 2.579 | (4.365)", "-1.62 | -3.90 | 1.389 | (3.172)", "-1.04 | -2.52 | 0.593 | 2.077", "-0.50 | -1.20 | 0.137 | 1.167", "0.00 | 0.00 | 0.000 | 0.539", "0.25 | 0.60 | 0.035 | 0.308", "0.50 | 1.21 | 0.142 | 0.139", "0.75 | 1.81 | 0.322 | 0.035", "1.00 | 2.41 | 0.576 | 0.000", "1.50 | 3.62 | 1.309 | 0.145", "2.02 | 4.86 | 2.375 | 0.606", "2.54 | 6.12 | 3.774 | 1.404", "3.08 | 7.43 | 5.571 | 2.602"]}, "host_crystal": {"primitive_cell_Å": ["5.1136 0.0000 -0.0068", "0.0000 5.1816 0.0000", "-0.8647 0.0000 5.2237"], "supercell_matrix": [[-1, 2, -1], [1, 2, 1], [2, -1, -1]], "nearest_image_Å": 12.4, "means_over_directions_in_r²SCAN": {"optical_permittivity": 4.55, "static_permittivity": 17.6, "mean_longitudinal_optical_phonon_meV": 83}, "masses_of_one_band_and_valley_in_HSE06": {"electron": {"density_of_states": 1.6, "harmonic_mean": 1.3}, "hole": {"density_of_states": 3.1, "harmonic_mean": 2.7}}}, "notes_on_the_results": {"notes_with_values_in_HSE06_unless_they_name_another_method": ["This C_O–C_O(0) lies 0.25 eV above the lowest that was found at that charge, which lies on site 1 of O's 2 kinds (4 Hf at a mean 2.20 Å in the crystal) and site 2 of O's 2 kinds (3 Hf at a mean 2.08 Å in the crystal). The level between the two charges' lowest states, which needs a change of site, is at 3.68 eV from the valence band's edge.", "In C_O–C_O(0), C has left its site."]}, "run_times": ["HSE06 relaxation and search for lower electronic states in our DFT code, 4 runs (144 atoms): 29 to 37 s each on one H100.", "HSE06 in our DFT code: both charges' relaxations, the points of both curves, and the searches for lower electronic states (144 atoms): 240 s on one H100.", "HSE06 relaxation of the perfect supercell, and band edges in the primitive cell, in our DFT code (144 atoms): 19 s on one H200.", "HSE06 electron–phonon couplings with the band edges in our DFT code (144 atoms): 184 s on one H100.", "DD-r²SCAN in our DFT code: both charges' relaxations, the points of both curves, and the searches for lower electronic states (144 atoms): 323 s on one H100.", "DD-r²SCAN relaxation of the perfect supercell, and band edges in the primitive cell, in our DFT code (144 atoms): 17 s on one H200.", "HISS in our DFT code: both charges' relaxations, the points of both curves, and the searches for lower electronic states (144 atoms): 286 s on one H100.", "HISS relaxation of the perfect supercell, and band edges in the primitive cell, in our DFT code (144 atoms): 49 s on one H200.", "r²SCAN in our DFT code: both charges' relaxations, the points of both curves, and the searches for lower electronic states (144 atoms): 1,502 s on 32 vCPUs (AMD EPYC 9755).", "r²SCAN relaxation of the perfect supercell, and band edges in the primitive cell, in our DFT code (144 atoms): 20 s on 32 vCPUs (AMD EPYC)."]}